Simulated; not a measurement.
{"film": "amorphous In–W oxide (In:W = 14:1)", "defect": "one added H", "series": "Added H atoms in amorphous In–W oxide (In:W = 14:1), from site to site", "method": "Plane-wave PAW DFT in our DFT code, at the one k-point (¼, ¼, ¼) and at the film's own fixed lattice. r²SCAN found the structures, with the middle of a smooth cutoff at 330 eV in the searches and then at 540 eV. HSE06, DD-PBE0 and HISS are single points at those structures, at 510 eV. DD-PBE0 has 1/ε∞ = 0.24 of exact exchange, by the film's calculated ε∞, and HISS is a double range-separated hybrid. An even number of electrons was relaxed without spin, and then tested for a lower magnetic state in r²SCAN, but in the hybrids' single points only at saddles with a narrow gap, and where W has about a fifth or more of r²SCAN's highest filled level. \"HSE06, relaxed\" is no single point, but has each structure converged again in HSE06. At each charge DFT relaxed starting structures about the site, and for a full shell that stayed there a learned potential proposed more. The lowest form at the site was taken, which needn't be the lowest in the cell. Where hops were searched, it then settled, step by step, into any lower minimum that it reaches with its electrons kept, either over less than 0.2 eV or, if that minimum is no hop away, by a way no higher than its lowest hop. Values are for the settled form unless they say otherwise. No search was made for single electrons on one or two W ions, which r²SCAN may not hold. H was searched throughout one sphere, of radius 3.5 Å about an O, so its forms lie at different places. At +1 it's a hydroxyl. At −1 it was searched as H⁻ on metal, and separately as a hydroxyl beside two electrons that metals trap within 4.2 Å of the H, and a level takes the lower of those in each method unless it says otherwise. That second search mostly began by drawing two metals together as the O between them made way, or by making room for a lone pair on any Sn, Sb or Ge. It had no learned potential, hops or settling, so how fast its form arises is unknown, and charge 0 wasn't started from it. A formation energy has the Fermi level at the conduction edge, counts O from ½O₂ and H from ½H₂ at rest, and has Kumagai and Oba's correction for a charge's images. A level (q/q′) is the Fermi level at which those charges tie. Levels are counted from the same method's conduction edge in the perfect cell, with its atoms at rest, so a negative one is in the gap and a positive one in the band. That edge is at Γ, from a 2×2×2 mesh. Electrons that spread over more than a quarter of the atoms are the band's, and give no value. Atoms' shares and charges, lengths and harmonic wavenumbers are r²SCAN's. A free energy adds the ideal gas and three modes for each atom that comes or goes, and no other change in the film's vibrations or edges. To see whether the glass itself had relaxed, each full shell's form was undone, with any missing O put back in the best of up to 25 holes. A form one hop away wasn't, and may include such a gain. It's the end of one of the lowest few hops, and others may end lower. A metal counts as bonded to O and to H within 2.65 and 2.45 Å for In and 2.55 and 2.25 Å for W. A bond to O is broken or made if it passes that by 0.15 Å on both sides. Coordinates are in Å from the O, the vacant site, the H or the middle of two H.", "film's_making": "The film is modelled by 6 cubic and periodic cells of 156 atoms, with no surface and no hydrogen of their own. They're fully oxidised (In at +3, W at +6), so no cation dopes them, and they have no carriers. A learned potential cooled each from a melt, at 30 K/ps from 1,900 to 700 K, at no pressure. Its cations began mixed at random, and cells so small can't show whether they would separate. 1 more of this film's cells was dropped for beginning to crystallise. r²SCAN relaxed the cells to zero pressure, though a cube keeps a shear stress, mostly of 1 to 2 GPa, and aged them: it put a vacancy (neutral, and +2) or a proton at each O, or a hydride beside each metal atom, relaxed, undid that and relaxed again, and kept forms that were over 0.04 eV lower with no O–O or metal–metal bond. A wider search can still find lower ones. A sputtered or ALD film isn't made so, and its structure may differ.", "known_errors": "A random sample of defects was repeated, across some tens of amorphous oxides of In or Sn with various other cations. At the same structures, 34 r²SCAN levels differed in VASP by 0.03 eV, and 70 formation energies by 0.05 (root mean squares; 2 and 4% of the gap). From each method's conduction edge, 136 levels lay on average 0.53 eV higher in r²SCAN than in the RPA with G₀W₀'s edge, and 0.38 higher in HSE06 (20 and 14% of G₀W₀'s gap). DD-PBE0's and HISS's differed from the RPA's by 2 and 4% of it (root mean squares), though their gaps are 19 and 23% wider. None of those was a one-electron level, or that of a hydroxyl's own search. At 16 sites in ten oxides with other cations than In, Ga and Zn, about 50% more starts were added to r²SCAN's search for a hydroxyl at −1. Fourteen kept their energy within 0.05 eV. One came out 0.09 eV higher, and one 0.74 lower, which lowers its level by about a third of r²SCAN's gap. The following tests are of the same methods in amorphous In–Ga–Zn oxides. At 34 sites r²SCAN's search was repeated with twice the effort and another seed. Of their 60 forms, 49 kept their energy within 0.05 eV. Seven came out lower, by up to 0.4 eV (about 30% of r²SCAN's gap), and four higher, by up to 0.75. Forms in five compositions were relaxed again in cells eight times as large, in r²SCAN at the lower cutoff and with no new search. Some bare vacancies then gave their electrons to the band, and fell by 0.4 to 1.5 eV (30% of r²SCAN's gap or more), so the small cell can hold forms that a film wouldn't. They were all three neutral ones whose filled level lay within 0.3 eV of the conduction edge, three of 13 from there to 0.7, and seven of nine at +1 within 0.6, but none of 13 deeper forms. With electrons kept at the defect, 39 levels moved by 0.05 eV (root mean square; 4% of that gap), and 81 formation energies by 0.06, but 20 others, in which more than five atoms move over 0.5 Å, by 0.18 (15%). Those tests were made before the hydroxyl was searched at −1. With about twice the starts its energy stayed within 0.05 eV at 17 of 24 sites, fell at six, by up to 0.3 eV (about 25% of r²SCAN's gap), and rose at one, by 0.4. A site then also starts from the whole cell's other minima, which lowered about one in eight, by a median of 0.3 eV and up to 1.2. Others may be missed by as much. In cells eight times as large, 20 forms with two electrons trapped beside one H were relaxed again too. Five of the nine whose filled level lay over r²SCAN's conduction edge or within 0.3 eV of it gave them to the band, but none of 11 deeper ones. With their electrons kept, their levels moved by 0.05 eV (root mean square; 3% of r²SCAN's gap). With the hydroxyl, 13 r²SCAN levels differed in VASP by 0.02 eV (2% of the gap), and 11 lay on average 0.57 eV over the RPA's, HSE06's 0.36 over, DD-PBE0's 0.04 under and HISS's 0.06 over (19, 12, 1 and 2% of G₀W₀'s gap). The correction for images puts its whole charge at the H, which by a model of two point charges lowers its level by about 0.02 eV.", "lab_check": "Nothing that this method gives for defects in this film has been checked against measurements. Against six measured amorphous oxides with Sn or Mg, HSE06's gaps were on average 31% too narrow, and HISS's and DD-PBE0's 12 and 15% off (root mean squares). What follows is of the same method in oxides of In, Ga and Zn alone. We found no measured thermodynamic level or formation energy of this defect in an amorphous film, so those and their trends with composition are unchecked. r²SCAN and HSE06 make H a shallow donor in crystalline ZnO, In₂O₃ and β-Ga₂O₃, as H or muonium is observed to be, while DD-PBE0 and HISS put its (+1/−1) level 0.3 eV under β-Ga₂O₃'s conduction edge. In dense amorphous InGaZnO₄ each method makes the lowest H⁺ stabler than the lowest H⁻ up to the conduction edge, in all eight cells, and in HSE06 no neutral atom was stable at any of 58 sites, as measured carriers and muons imply. A hydroxyl beside two trapped electrons, which was searched after that check, is stabler than the cell's lowest H⁺ at the edge in one of them in DD-PBE0 and HISS, and in none in r²SCAN or HSE06. With no bar set, H⁻'s filled level there (at the 50 or so sites where it stood out from the valence band) was on average 27% shallower in HSE06 than a measured state that grows with H but may be OH's, and 3 to 6% deeper in HISS and DD-PBE0. Five of hydrogen's harmonic wavenumbers in crystalline ZnO and In₂O₃ were 5.3% from measured ones in r²SCAN (root mean square, with the stretches' anharmonicity taken out), which just misses our bar of 5%. HSE06's gap of amorphous InGaZnO₄ is 21% under measured ones, and DD-PBE0's and HISS's are 8 to 9% over.", "cell": {"atoms": "In56 W4 O96", "side_Å": 12.8, "film's_density_g/cm³": 7.04}, "site": "cell 3, site 94, an O that was chosen at random, apart from its cell's others", "cell's_gap_eV": {"r²SCAN": 1.26, "HSE06": 2.24, "DD-PBE0": 2.84, "HISS": 3.19, "HSE06, relaxed": 2.32}, "calculated_static_permittivity_in_the_correction": 18.3, "charges": [{"charge": "+1", "starting_structures": "56, of which 1 went to another place or bonding", "hydrogen_is": "a hydroxyl", "hydrogen": [{"nearest_O_Å": 0.972, "next_O_Å": 2.18, "between_those_O_Å": 2.99, "nearest_O's_metals": "In at 2.19 Å (6 O), In at 2.22 Å (6 O), In at 2.62 Å (6 O)", "Bader_charge_e": 0.6}], "from_the_chosen_site_Å": 2.63, "film's_change": {"furthest_move": "O by 0.76 Å", "move_over_0.5_Å": "3 O", "bonds_broken": "3 In–O", "bonds_made": "5 In–O"}, "atoms_within_3.5_Å_xyz": "H 0.00 0.00 0.00; O -0.94 -0.09 -0.24; O 1.47 -0.93 1.32; O 1.14 -1.85 -1.32; O 2.30 0.48 -0.99; In -1.01 -2.03 -1.23; In -2.18 0.27 1.57; O -0.54 1.29 2.36; O -0.16 1.15 -2.73; In -1.64 2.03 -1.62; O -0.14 -3.03 0.64; W 1.76 -2.57 0.65; In 1.05 0.15 3.08; O -3.16 1.19 -0.52", "H's_wavenumbers_cm⁻¹": [3653, 924, 688], "formation_energy_eV": {"r²SCAN": -1.2, "HSE06": -1.01, "DD-PBE0": -0.75, "HISS": -0.61, "HSE06, relaxed": -1.01}, "of_which_the_images'_correction_in_r²SCAN_eV": 0.08}, {"charge": "0", "searched_without": "any start from the hydroxyl beside trapped electrons, which with one electron may be a form too, and the lowest", "starting_structures": "2, of which 2 gave electrons to the conduction band", "no_form": "r²SCAN found none here, and the hybrids weren't tried."}, {"charge": "−1", "searched_as": "H⁻ on metal", "starting_structures": "45, of which 5 went to another place or bonding and 15 gave electrons to the conduction band", "hydrogen_is": "H on metal", "hydrogen": [{"nearest_O_Å": 2.558, "its_metals": "In at 1.90 Å (4 O), In at 1.98 Å (5 O)", "Bader_charge_e": -0.42}], "from_the_chosen_site_Å": 2.54, "film's_change": {"furthest_move": "O by 1.03 Å", "move_over_0.5_Å": "5 O and 4 In", "bonds_broken": "4 In–O", "bonds_made": "7 In–O"}, "atoms_within_3.5_Å_xyz": "H 0.00 0.00 0.00; In -1.73 -0.21 -0.76; In 0.43 1.87 0.47; O -1.88 1.69 0.37; O 1.26 1.86 -1.45; O 1.37 -1.53 -1.83; O -1.23 -0.89 2.31; In 0.90 0.37 -2.82; O -1.14 -0.02 -2.76; O -2.12 -2.25 -0.28; O 2.35 1.54 1.50; O -0.13 1.93 2.70; O 1.21 -2.86 1.31; In -2.06 1.18 2.51", "H's_wavenumbers_cm⁻¹": [1224, 1050, 683], "highest_filled_Kohn–Sham_level_with_over_8%_on_H,_where_near_or_over_the_valence_edge_eV": {"r²SCAN": -1.05, "HSE06": -1.88, "DD-PBE0": -2.48, "HISS": -2.66, "HSE06, relaxed": -1.97}, "formation_energy_eV": {"r²SCAN": 1.12, "HSE06": 1.08, "DD-PBE0": 0.81, "HISS": 0.67, "HSE06, relaxed": 1.03}, "of_which_the_images'_correction_in_r²SCAN_eV": 0.07}, {"charge": "−1", "searched_as": "a hydroxyl beside two trapped electrons", "starting_structures": "88, of which 53 gave electrons to the conduction band, 4 trapped their charge elsewhere in the film and 4 went to another place or bonding, but the structure given came from a search of the whole cell, whose runs are in that one's record", "hydrogen_is": "a hydroxyl", "hydrogen": [{"nearest_O_Å": 0.972, "next_O_Å": 2.04, "between_those_O_Å": 2.96, "nearest_O's_metals": "In at 2.23 Å (6 O), In at 2.38 Å (6 O), In at 2.55 Å (5 O)", "Bader_charge_e": 0.58}], "trapped_electrons": {"of_the_highest_filled_level": "In with 5 O has 19% (and gains 0.57 e), In with 4 O has 12% (and gains 0.37 e)", "closest_of_those_metals": "In–In at 2.79 Å, against 3.59 in the perfect film"}, "from_the_chosen_site_Å": 2.96, "film's_change": {"furthest_move": "O by 1.07 Å", "move_over_0.5_Å": "7 O and 2 In", "bonds_broken": "10 In–O", "bonds_made": "4 In–O"}, "atoms_within_3.5_Å_xyz": "H 0.00 0.00 0.00; O -0.92 0.04 -0.30; O 1.65 -0.78 0.91; In -2.12 0.22 1.58; In -0.81 -1.61 -2.01; O 1.28 -1.77 -1.61; O -0.48 1.22 2.50; W 1.85 -2.41 0.16; O 2.44 0.50 -1.75; O -0.17 0.14 -3.06; In -1.39 1.84 -2.05; O 0.09 -3.07 0.36; In 1.37 0.18 2.78; O -1.95 -1.71 2.25; O -2.56 -2.12 -1.02", "H's_wavenumbers_cm⁻¹": [3632, 927, 627], "trapped_electrons'_Kohn–Sham_level_eV": {"r²SCAN": 0.13, "HSE06": -0.2, "DD-PBE0": -0.76, "HISS": -0.48, "HSE06, relaxed": -0.65}, "formation_energy_eV": {"r²SCAN": 0.53, "HSE06": 0.41, "DD-PBE0": 0.15, "HISS": 0.25, "HSE06, relaxed": 0.33}, "of_which_the_images'_correction_in_r²SCAN_eV": 0.01}], "level_(+1/−1)_from_the_conduction_edge_eV": {"r²SCAN": 0.86, "HSE06": 0.71, "DD-PBE0": 0.45, "HISS": 0.43, "HSE06, relaxed": 0.67}, "that_level_with_each_form_at_−1_eV": {"searched as H⁻ on metal": {"r²SCAN": 1.16, "HSE06": 1.05, "DD-PBE0": 0.78, "HISS": 0.64, "HSE06, relaxed": 1.02}, "searched as a hydroxyl beside two trapped electrons": {"r²SCAN": 0.86, "HSE06": 0.71, "DD-PBE0": 0.45, "HISS": 0.43, "HSE06, relaxed": 0.67}}, "stable_charge_at_the_conduction_edge,_before_any_hop": {"r²SCAN": "+1", "HSE06": "+1", "DD-PBE0": "+1", "HISS": "+1", "HSE06, relaxed": "+1"}, "those_methods_agree_on_it": true, "repeats": [{"method": "r²SCAN in VASP 6.6.1, with its usual PAW potentials (In_d, W_sv, O and H), at 600 eV and at the same k-point and structures. Where a filled level lies within 0.5 eV of the conduction edge, the lower of a singlet and a triplet is taken. A charged cell's PBEsol start warns of BRMIX, as it begins from neutral atoms. The gases, the alignment, the gap and the edge are VASP's own, the last two from a run at Γ alone.", "cell's_gap_eV": 1.25, "formation_energy_by_charge,_with_the_first_form_at_−1_eV": {"+1": -1.2, "−1": 1.09}, "level_(+1/−1)_with_the_first_form_at_−1,_from_the_conduction_edge_eV": 1.15}], "notes": ["In the second form at −1, in r²SCAN and HSE06, the highest filled level lies over the conduction edge or within 0.3 eV of it, so in a larger cell the band may take its electrons."], "note_on_the_runs": "A run of rough relaxations has up to four, with the time of all and the steps of the longest.", "run_times": ["rough r²SCAN relaxations of a search, in our DFT code, 57 runs (156 to 157 atoms): 58 to 1,987 s each on 4 vCPUs (AMD EPYC, Intel Xeon).", "relaxations with a learned potential, and not DFT, 2 runs (157 atoms): 7 s each on one shared H100.", "r²SCAN relaxation and single point, in our DFT code, 7 runs (156 to 157 atoms): 230 to 758 s each on 8 vCPUs (AMD EPYC, Intel Xeon).", "single points in HSE06, DD-PBE0, HISS, with the search for lower states, in our DFT code, 4 runs (156 to 157 atoms): 49 to 53 s each on one H100.", "HSE06 relaxation and single point, in our DFT code, 4 runs (156 to 157 atoms): 24 to 29 s each on one H100.", "r²SCAN force constants by finite differences, in our DFT code, 3 runs (157 atoms): 240 to 685 s each on 8 vCPUs (Intel Xeon).", "the molecule H₂ in each method, in our DFT code (2 atoms): 312 s on 8 vCPUs (Intel Xeon).", "single points in r²SCAN, HSE06, DD-PBE0, HISS, with the search for lower states, in our DFT code (156 atoms): 138 s on one H100.", "single points in HSE06, with the search for lower states, in our DFT code (156 atoms): 37 s on one H100."]}